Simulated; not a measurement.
{"formula": "TiFeH", "space_group": "Pmma", "property": "surface energy and work function", "of": {"face": "(1 0 0)", "termination": "half a plane of H, with TiFe at 1.10 Å beneath it as cut"}, "method": {"name": "r²SCAN on a slab", "program": "dft", "known_error": "In our r²SCAN tests on four faces of Fe and Ni, work functions were 0.25 to 1.0 eV too low, and Fe's mean surface energy matched measurement; other magnets' are untested."}, "notes": ["The slab was started in the crystal's magnetic order, and no other was tried at the face.", "The surface stress is rough: in our test on one face of a metal, it went from 0.8 to 1.9 N/m with the mesh and the thickness.", "The moments are sizes, for each element's outermost atoms, however deep those lie. Each is within a sphere whose radius is about 0.4 of its atom's shortest bond, so a change in that bond at the face changes the value by that alone.", "The cut leaves half of one plane on each side, and a face that ends in a whole plane can have very different values.", "The slab is bare and stoichiometric. A learned potential (PET-OMat) chose its cut and starting positions, from which r²SCAN relaxed it. A reconstruction may have been missed, and no other thickness was tried.", "The remaining notes are on the crystal's structure and ground state.", "r²SCAN can give a metal moments that are too large, or that the real one lacks, and can choose the wrong order."], "values": {"surface_energy_J_per_m2": 2.12, "work_function_eV": 4.55, "tensile_surface_stress_averaged_over_directions_N_per_m": 1.7, "outer_atoms_move_out_from_slab_middle_A": {"H": -0.05}, "moment_within_spheres_of_topmost_atoms_μB": {"Ti": 0.74, "Fe": 2.2}, "their_moment_within_spheres_in_the_crystal_μB": {"Ti": 0.5, "Fe": 1.61}}, "structure": {"cell": {"a": 4.392, "b": 2.996, "c": 4.451}, "sites": [["Ti", "2e", 0.25, 0, 0.2534], ["Fe", "2f", 0.25, 0.5, 0.7084], ["H", "2b", 0, 0.5, 0]], "relaxed_in": "r²SCAN", "starting_structure": "a calculated one from the Materials Project", "slab": {"atoms": 36, "thickness_A": 13.2, "surface_cell": {"a": 3.0, "b": 8.9, "gamma": 90.0}}}, "ground_state": {"method": "r²SCAN", "program": "dft", "energy_above_hull_meV_per_atom": 124, "magnetic_order": "ferromagnetic"}, "notes_on_the_results": {"notes": ["The cut breaks 30.0 Ti–Fe (2.66 Å), 15.0 Ti–H (2.17 Å), 15.0 Ti–Ti (3.10 to 3.15 Å), 7.5 Fe–Fe (2.87 Å) and 7.5 Fe–H (1.70 Å) bonds per nm², for the two new faces together.", "Another cut of this face gives 2.11 J/m², as the mean of its two sides."]}, "run_times": {"this_property": ["The learned potential PET-OMat, first guess at the structure, which DFT may not use (6 atoms): 12 s on 4 vCPUs (AMD EPYC).", "The learned potential PET-OMat, screening and relaxations of candidate slabs, 3 runs (at most 96 atoms): from 32 s (1 face) to 5.2 min (12 faces) on 16 vCPUs, summing to 6.5 min.", "r²SCAN relaxation in a fixed cell, 7 runs (spin-polarised, cell with vacuum): from 37 s (18 atoms, 117 k-points, 6 steps) to 1.8 min (48 atoms, 39 k-points, 6 steps) on 16 vCPUs (AMD EPYC), summing to 9.3 min.", "r²SCAN single point, 12 runs (spin-polarised): from 16 s (6 atoms, 3,705 k-points) to 2.3 min (48 atoms, 95 k-points, cell with vacuum) on 16 vCPUs (AMD EPYC), summing to 12 min.", "Together these used 7.4 vCPU-hours.", "These runs were for 7 cuts of its faces together."]}}